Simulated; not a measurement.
{"formula": "Sc2MgGeC", "space_group": "P4/mmm", "property": "plasma frequency and Fermi velocity", "method": {"name": "r²SCAN", "program": "The DFT code and BoltzTraP2 26.3.1", "known_error": "In our tests on 28 metals, its plasma frequencies missed the measured ones by 13% in the median and were mostly too high, most of all in the magnets Fe and FeSn, at 1.7 and 2.6 times the measured."}, "notes": ["BoltzTraP2 interpolated the bands from 1452 irreducible k-points. The sums over the Fermi surface are at 300 K, without spin–orbit coupling. The plasma frequency is Drude's, unscreened. All electrons are taken to have one mean free path λ, which isn't calculated. Correlations that make electrons heavier are left out."], "structure": {"cell": {"a": 4.469, "c": 4.239}, "sites": [["Sc", "2e", 0, 0.5, 0.5], ["Mg", "1a", 0, 0, 0], ["Ge", "1c", 0.5, 0.5, 0], ["C", "1b", 0, 0, 0.5]], "relaxed_in": "r²SCAN", "starting_structure": "a calculated one from the Open Quantum Materials Database"}, "values": {"plasma_frequency_eV": 1.94, "rms_fermi_velocity_1e5_m_per_s": 5.56, "resistivity_times_mean_free_path_1e-16_ohm_m2": 74.4, "lowest_plasma_frequency_eV": 1.81, "highest_plasma_frequency_eV": 2.19, "resistivity_times_mean_free_path_along_best_axis_1e-16_ohm_m2": 59.0, "resistivity_times_mean_free_path_along_worst_axis_1e-16_ohm_m2": 85.7}, "ground_state": {"method": "r²SCAN", "program": "dft", "energy_above_hull_meV_per_atom": 0, "magnetic_order": "none"}, "notes_on_the_results": {"notes": ["The plasma frequency is 1.81 eV in the ab plane and 2.19 along c, with a root mean square of 1.94. On their own k-mesh, these sums have 0.079 states per eV and atom at the Fermi level.", "The resistivity times λ is 85.7 × 10⁻¹⁶ Ω m² in the ab plane and 59.0 along c, with a harmonic mean of 74.4."]}, "run_times": {"this_property": ["r²SCAN single point with band energies, 5 runs (5 atoms, 500 k-points): from 11 s (bands at 100 k-points) to 24 s (bands at 320 k-points) on 4 vCPUs (AMD EPYC), summing to 87 s.", "r²SCAN single point with band energies, 2 runs (5 atoms, 500 k-points): 7 s (bands at 567 k-points) and 13 s (bands at 1,452 k-points) on 16 vCPUs (AMD EPYC).", "BoltzTraP2, band interpolation and Boltzmann transport, 4 runs (5 atoms, 3 bands): from 4 s (100 irreducible k-points) to 13 s (1,452 irreducible k-points) on 4 vCPUs (Intel Xeon), summing to 27 s.", "Together these used 13 vCPU-minutes."]}}